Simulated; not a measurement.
{"formula": "Na3CrV2Se6", "space_group": "C2/m", "property": "orbital make-up of the electronic states", "method": {"name": "r²SCAN, with Löwdin's projections of the states", "program": "our DFT code", "known_error": "In our tests on 61 crystals, our DFT code and VASP agreed within 0.05 eV on a centre and 1 point on a share nine times in ten, but another choice of orbitals often changes a share by 10 to 60% of itself, and typically moves a centre by 0.1 eV, or by 0.3 for an early metal's d and 0.7 for a metal's p."}, "notes": ["Our DFT code projects the states on free atoms' orbitals, made orthogonal by Löwdin's method, and our own script averages over energy, so counts and shares are approximate.", "A shell's centre is the mean energy of the middle 80% of its filled states, over all its element's atoms, and its marks are the means around their 10% and 90% points. Its count includes its share of the bonds, so a formally empty shell has one too.", "Energies are from the valence-band top, and states are counted down to −17 eV. A shell may have gaps between its marks, so its centre is a mean and needn't be a level. Weight in a distant band can pull a mark far out, and the centre too.", "The shares of the highest filled and the lowest empty state are means over any states that are degenerate with them. Those within 0.3 eV can differ, since a flatter band nearby can outweigh that state.", "The rest of the states lies in shells that aren't named, such as most elements' outer s, or in no orbital, as between the atoms. Most metals' empty p shells aren't projected on, so their neighbours' counts and shares take in part of that weight.", "These states are calculated without spin–orbit coupling, which would split Se 4p.", "The remaining notes are on the crystal's structure and ground state.", "r²SCAN can choose the wrong magnetic order, or give one to a crystal that really has none."], "caution": "The crystal's structure or ground state is in some doubt; see the notes after the results.", "values": {"filled_shells": {"Cr 3d": {"electrons_per_atom": 4.7, "centre_eV": -2.29, "lower_mark_eV": -4.6, "upper_mark_eV": -1.1}, "V 3d": {"electrons_per_atom": 3.6, "centre_eV": -1.71, "lower_mark_eV": -4.3, "upper_mark_eV": -0.3}, "Se 4p": {"electrons_per_atom": 4.9, "centre_eV": -2.83, "lower_mark_eV": -4.5, "upper_mark_eV": -1.2}}, "shares_within_0.3_eV_of_the_valence_band_top_percent": {"V 3d": 56, "Se 4p": 40, "Cr 3d": 2, "the rest": 2}, "shares_within_0.3_eV_of_the_conduction_band_bottom_percent": {"V 3d": 77, "Se 4p": 17, "Cr 3d": 3, "the rest": 4}, "shares_of_the_highest_filled_state_percent": {"V 3d": 55, "Se 4p": 44, "the rest": 1}, "shares_of_the_lowest_empty_state_percent": {"V 3d": 82, "Cr 3d": 9, "Se 4p": 7, "the rest": 2}, "other_spins_edge_below_the_valence_band_top_eV": 0.3, "other_spins_edge_above_the_conduction_band_bottom_eV": 1.11, "top_and_bottom_have_opposite_spins": false}, "structure": {"cell": {"a": 6.539, "b": 11.224, "c": 7.171, "beta": 107.68}, "sites": [["Na", "2a", 0, 0, 0], ["Na", "4g", 0, 0.3306, 0], ["Cr", "2d", 0, 0.5, 0.5], ["V", "4h", 0, 0.1624, 0.5], ["Se", "4i", 0.2412, 0, 0.7088], ["Se", "8j", 0.2317, 0.334, 0.7052]], "relaxed_in": "r²SCAN", "starting_structure": "a calculated one from the Alexandria database"}, "ground_state": {"method": "r²SCAN", "program": "our DFT code", "energy_above_hull_meV_per_atom": 3, "magnetic_order": "ferromagnetic", "kind_of_order_is_decided_in_this_method": false}, "notes_on_the_results": {"notes": ["The remaining notes are on the crystal's structure and ground state.", "The magnetic order is undecided, since the lowest states are too close to rank with confidence.", "Calculated moments can open a gap as narrow as this crystal's in one that is really a metal, as r²SCAN's do in TaSe₂, though a real gap may also be wider."]}, "run_times": {"this_property": ["Our DFT code, r²SCAN single point with density of states (12 atoms, 245 k-points, 800-point k-mesh for the density of states, spin-polarised): 68 s on 16 vCPUs (AMD EPYC)."]}}